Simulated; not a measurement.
{"formula": "Sc3Ir4Al", "space_group": "Pmmm", "property": "surface energy and work function", "of": {"face": "(0 1 1)", "termination": "half a plane of IrAl, with ScIr at 0.99 Å beneath it as cut"}, "method": {"name": "r²SCAN on a slab", "program": "dft", "known_error": "In our r²SCAN tests, work functions were 0.2 eV too low on average and up to 0.7 (37 faces of 16 crystals), and five elements' mean surface energies within 21% of measurement; compounds' are untested."}, "notes": ["The surface stress is rough: in our test on one face of a metal, it went from 0.8 to 1.9 N/m with the mesh and the thickness.", "The cut leaves half of one plane on each side, and a face that ends in a whole plane can have very different values.", "The cut breaks 25.3 Sc–Ir (2.74 to 2.78 Å), 15.8 Ir–Ir (3.08 to 3.22 Å), 12.6 Ir–Al (2.65 to 2.74 Å), 6.3 Sc–Al (3.11 Å) and 6.3 Sc–Sc (3.19 Å) bonds per nm², for the two new faces together.", "The slab is bare and stoichiometric. A learned potential (PET-OMat) chose its cut and starting positions, from which r²SCAN relaxed it. A reconstruction may have been missed, and no other thickness was tried.", "The values leave out spin–orbit coupling."], "structure": {"cell": {"a": 3.178, "b": 4.454, "c": 8.899}, "sites": [["Sc", "1a", 0, 0, 0], ["Sc", "2r", 0, 0.5, 0.2562], ["Ir", "1f", 0.5, 0.5, 0], ["Ir", "1h", 0.5, 0.5, 0.5], ["Ir", "2s", 0.5, 0, 0.2611], ["Al", "1c", 0, 0, 0.5]], "relaxed_in": "r²SCAN", "starting_structure": "a calculated one from the Alexandria database", "slab": {"atoms": 48, "thickness_A": 11.9, "surface_cell": {"a": 6.36, "b": 9.95, "gamma": 90.0}}}, "values": {"surface_energy_J_per_m2": 2.42, "work_function_eV": 3.92, "tensile_surface_stress_averaged_over_directions_N_per_m": 1.7, "outer_atoms_move_out_from_slab_middle_A": {"Ir": -0.2, "Al": -0.39}}, "ground_state": {"method": "r²SCAN", "program": "dft", "energy_above_hull_meV_per_atom": 26, "magnetic_order": "none"}, "notes_on_the_results": {"notes": ["Another cut of this face gives 2.47 J/m², as the mean of its two sides.", "Another cut of this face gives 2.43 J/m², as the mean of its two sides."]}, "run_times": {"this_property": ["The learned potential PET-OMat, first guess at the structure, which DFT may not use (8 atoms): 12 s on 4 vCPUs (Intel Xeon).", "The learned potential PET-OMat, screening and relaxations of candidate slabs, 4 runs (at most 112 atoms): from 23 s (1 face) to 3.0 min (12 faces) on 16 vCPUs, summing to 4.8 min.", "r²SCAN relaxation in a fixed cell, 4 runs (cell with vacuum): from 59 s (16 atoms, 108 k-points, 5 steps) to 7.1 min (48 atoms, 24 k-points, 6 steps) on 16 vCPUs (Intel Xeon), summing to 12 min.", "r²SCAN single point, 6 runs: from 35 s (8 atoms, 1,734 k-points) to 4.1 min (48 atoms, 54 k-points, cell with vacuum) on 16 vCPUs (Intel Xeon), summing to 11 min.", "r²SCAN single point, 3 runs: from 26 s (8 atoms, 1,785 k-points) to 50 s (24 atoms, 119 k-points, cell with vacuum) on 4 vCPUs, summing to 1.9 min.", "r²SCAN relaxation in a fixed cell (24 atoms, 60 k-points, cell with vacuum, 4 steps): 4 s on one H100 GPU.", "Together these used 7.5 vCPU-hours and 4 s of an H100.", "These runs were for 5 cuts of its faces together."]}}